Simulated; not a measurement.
{"step": "SiBr2N(CH3)2* → SiBrN(CH3)2* + Br*", "face": "NbSi₂(10-12)", "about": "Part of a network of reactions for the thermal atomic layer deposition of NbSi2 on itself. The slab was cut from the crystal at rev-vdW-DF2's lattice (a = 4.810, c = 6.607 Å), and is 7.6 Å thick, with its lowest 52% of atoms held and Si outermost. In rev-vdW-DF2 it had the lowest surface energy, by only 1 to 3%, of 24 endings of 6 low-index faces that aren't polar, each in its smallest cell, at chemical potentials midway between those of the film's equilibria with its two neighbouring solids. In rev-vdW-DF2's tests of this slab with Cl, CO and an adatom, a finer k-mesh than the energies' moved an energy of adsorption by up to 0.006 eV (0.5%), a wider cell (where the site was the same) by 0.01 eV (1.0%), and more held layers by 0.03 eV (2.5%), where the percentages are of those energies' mean size.", "method": "Plane-wave PAW DFT in our DFT code. rev-vdW-DF2 made the structures and vibrations, from starts that learned potentials proposed, and r²SCAN+rVV10, optB88-vdW and RPBE are single points on those structures. optB88-vdW is close kin to rev-vdW-DF2, so their agreement shows little, and RPBE has no dispersion, so it binds large fragments too weakly. A star marks what is adsorbed. Each fragment is alone in its cell on a clean face, where a film that grows is crowded and rough. Energies are electronic, with no zero-point energy unless they say so. The slab is Nb27Si60, with its lowest 45 atoms held, in a cell of 1.53 nm² by 25 Å, with a dipole correction. Its k-mesh is 2×2 shifted for structures and 3×3 shifted for energies, which are extrapolated from a Gaussian smearing of 0.2 eV. Each energy had a search for lower electronic states. rev-vdW-DF2's also tested for a magnet, and the other methods have spin only where it found one. Wavenumbers are with the slab held still, so by the reduced mass the stretch of a bond to one of its atoms is too low, by up to about half where that atom is much the lighter. Reactants and products are each at their lowest found, and apart, from runs that aren't among those timed here. Atoms count as bonded within 1.22 times the sum of their covalent radii plus 0.1 Å, and hollows of different stacking aren't told apart.", "search": "The learned potential PET-MAD began 18 scans and 40 guesses with the bonds half made, and refined the lowest, which it also tried at 24 other places. Another learned potential climbed from 32 copies of the lowest tops. DFT tried 3 of the lowest paths, and a lower one may exist. Moves between sites and conformers are taken to be faster than the step. One calculator jumped between all these structures, which is the likely cause of any warning on its trajectory's energy.", "known_errors": ["Against 15 barriers of small molecules on Ru, Rh, Ir and NiAl, derived from measurements (three are those of functionals that match molecular beams, one of them RPBE), the mean absolute error was 0.41 eV (46% of the mean size) in rev-vdW-DF2, 0.50 (55%) in r²SCAN+rVV10, 0.35 (39%) in optB88-vdW and 0.16 (18%) in RPBE. On average rev-vdW-DF2 put the 7 from the gas 0.56 eV (77%) too low, the 5 splittings on the surface 0.29 eV (31%) too low and the 3 recombinations 0.28 eV (22%) too high. In rev-vdW-DF2, 29 differences between them of over 0.2 eV (0.87 on average) were 58% off, and 86% had the right sign. So rev-vdW-DF2 missed our pass mark (0.2 eV and 25%, with differences under 50% off and 85% right in sign). RPBE met it. Trends between faces are barely tested. No measured case had a halogen, a precursor or a large ligand, or was on Mo or a silicide.", "A random 162 steps were searched again on PET-MAD alone, about three times as hard and from another seed. In rev-vdW-DF2 its top was over 0.1 eV lower (about 14% of a typical barrier) in 24, and that much higher in 11. Only 10 of the lower ones were converged saddles that lead to the products, and those were at most 0.5 eV lower.", "As a test of the program alone, VASP made r²SCAN+rVV10 single points on the same structures for 1099 steps of smaller fragments without spin. Its barriers differed from our DFT code's by a mean 0.004 eV (0.6% of their mean size), and by at most 0.03."], "outcome": "The top is a saddle that was converged on DFT's forces, with a negative curvature along its mode. DFT relaxations from its two sides gave the structures before and after it. Those could stop at 0.05 eV/Å, so either may be a shelf and no true minimum.", "top_above_the_reactants_eV": {"rev-vdW-DF2": 0.3, "r²SCAN+rVV10": 0.36, "optB88-vdW": 0.36, "RPBE": 0.43, "range": "0.13 eV, 36% of their mean size (0.06 eV without RPBE)"}, "reaction_energy_eV": {"rev-vdW-DF2": -0.55, "r²SCAN+rVV10": -0.55, "optB88-vdW": -0.42, "RPBE": -0.36, "range": "0.19 eV, 40% of their mean size (0.13 eV without RPBE)", "signs": "agree"}, "rates": {"about": "By transition-state theory, at kT/h over the highest in free energy of the top and the two sides, with no tunnelling, diffusion or count of equivalent paths. Where two fragments meet, a constant is per site, and is to be multiplied by both coverages. The adsorbate's atoms vibrate harmonically on a rigid slab, with imaginary modes and those under 50 cm⁻¹ raised to that, which understates the entropy of what is loosely bound.", "°C": [200, 300, 400], "forward": {"rev-vdW-DF2_zero_point_change_to_the_top_eV": -0.03, "rev-vdW-DF2_prefactor_over_the_top_at_300_°C_per_s": "4.4e+12", "log10_rate_constant_per_s": {"rev-vdW-DF2": [9.7, 10.2, 10.6], "r²SCAN+rVV10": [9.0, 9.7, 10.2], "optB88-vdW": [9.0, 9.7, 10.2], "RPBE": [8.3, 9.1, 9.6], "range": [1.4, 1.1, 1.0], "range_without_RPBE": [0.7, 0.5, 0.4]}}, "backward": {"rev-vdW-DF2_zero_point_change_to_the_top_eV": -0.01, "rev-vdW-DF2_prefactor_over_the_top_at_300_°C_per_s": "3.8e+12", "log10_rate_constant_per_s": {"rev-vdW-DF2": [3.6, 5.2, 6.3], "r²SCAN+rVV10": [3.0, 4.7, 5.9], "optB88-vdW": [4.3, 5.8, 6.8], "RPBE": [4.2, 5.7, 6.7], "range": [1.3, 1.1, 0.9], "range_without_RPBE": [1.3, 1.1, 0.9]}}}, "in_rev-vdW-DF2": {"apart": {"SiBr2N(CH3)2*": "N to 1 Si; Si to 1 Nb and 1 Si", "Br*": "Br to 1 Nb and 1 Si", "SiBrN(CH3)2*": "N to 1 Si; Si to 2 Nb and 1 Si"}, "along_the_path": {"before": {"eV_against_the_top_on_the_structures_mesh": -0.02, "parting_Si10–Br12_Å": 2.51, "bonded": "N to 1 Si; Si to 1 Nb and 1 Si; Br to 1 Nb and 1 Si"}, "top": {"eV_against_the_top_on_the_structures_mesh": 0.0, "parting_Si10–Br12_Å": 2.84, "bonded": "N to 1 Si; Si to 1 Nb and 1 Si; Br to 1 Nb and 1 Si"}, "after": {"eV_against_the_top_on_the_structures_mesh": -0.31, "parting_Si10–Br12_Å": 4.38, "bonded": "N to 1 Si; Si to 1 Nb and 2 Si; Br to 1 Nb and 1 Si"}}, "at_the_top": {"bonds_to_the_slab_Å": {"N5–Si(s)": [2.01], "Si10–Nb(s)": [2.5], "Si10–Si(s)": [2.64], "Br12–Si(s)": [2.5], "Br12–Nb(s)": [2.86]}, "own_bonds_Å": {"C1–N5": 1.49, "N5–C6": 1.49, "N5–Si10": 1.9, "Si10–Br11": 2.27, "Si10–Br12": 2.84}, "bader_charge_e": -0.81, "bader_charges_e": {"C1": 0.28, "N5": -1.49, "C6": 0.27, "Si10": 1.13, "Br11": -0.64, "Br12": -0.53}, "work_function_eV": {"clean": 4.98, "with_it": 4.38}, "d_band_centre_of_the_bonded_atoms_when_clean_eV": 0.62, "largest_move_of_a_slab_atom_Å": 0.21, "wavenumbers_cm-1": "48i 31 46 76 76 116 122 142 158 188 202 234 260 310 375 407 467 528 872 995 1066 1088 1136 1195 1378 1405 1417 1420 1441 1447 2920 2934 2998 3003 3008 3043", "structure_Å": "C1 0.00 0.00 2.84; H2 -0.53 -0.03 3.81; H3 -0.02 -0.99 2.38; H4 1.05 0.29 3.00; N5 -0.63 1.01 1.95; C6 -0.29 2.35 2.49; H7 0.80 2.50 2.44; H8 -0.78 3.14 1.90; H9 -0.64 2.42 3.53; Si10 -2.42 0.90 1.33; Br11 -3.60 1.48 3.19; Br12 -2.46 -1.90 1.83; Si(s) -0.14 0.65 0.03; Nb(s) -2.55 1.16 -1.15; Nb(s) -1.16 -1.72 -0.71; Si(s) -3.53 -3.00 -0.15"}}, "run_times": ["a search for a fragment's poses with the learned potential PET-MAD (99 atoms): 891 s on 16 vCPUs (AMD EPYC).", "a search for a step's saddles with the learned potential PET-MAD (99 atoms): 613 s on 16 vCPUs (Intel Xeon).", "rev-vdW-DF2 search for a saddle and its ends in our DFT code, with the learned potential PET-MAD choosing the steps (99 atoms): 935 s on 16 vCPUs (Intel Xeon).", "rev-vdW-DF2 relaxation of a slab in our DFT code (87 atoms): 33 s on 16 vCPUs (AMD EPYC).", "rev-vdW-DF2 single point on a slab in our DFT code, with a search for lower electronic states, 3 runs (87 to 99 atoms): 16 to 180 s each on 16 vCPUs (AMD EPYC).", "r²SCAN+rVV10 single point on a slab in our DFT code, with a search for lower electronic states, 2 runs (87 to 99 atoms): 89 to 168 s each on 16 vCPUs (AMD EPYC).", "optB88-vdW single point on a slab in our DFT code, with a search for lower electronic states, 2 runs (87 to 99 atoms): 46 to 48 s each on 16 vCPUs (AMD EPYC).", "RPBE single point on a slab in our DFT code, with a search for lower electronic states, 2 runs (87 to 99 atoms): 24 to 66 s each on 16 vCPUs (AMD EPYC, Intel Xeon).", "searches for saddles and their ends with a learned potential, and not DFT (99 atoms): 31 s on one shared H100.", "rev-vdW-DF2 force constants of an adsorbate by finite differences in our DFT code, 2 runs (99 atoms): 553 to 749 s each on 16 vCPUs (AMD EPYC, Intel Xeon)."]}